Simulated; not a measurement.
{"material": "amorphous Sb₁₂Te₈₈", "nominal_atomic_percent": {"Sb": 12.0, "Te": 88.0}, "how_its_cells_were_made": "A learned potential (a NEP) cooled 6 melts of about 100 atoms (starting temperature 1200 K) at 0.7 to 2.1 K/ps, under 0.3 GPa, and another, PET-MAD, annealed them. VASP, in r²SCAN+rVV10 without spin, then relaxed each glass's atoms and volume at 0 K. The melts were cooled under a load, which was chosen to bring six trial glasses near their measured densities. So fast a quench leaves more disorder than a real glass has, and the composition may really crystallise or unmix.", "remarks": ["Some of these results are doubtful; see the notes after them."], "cell": "Number 3 of 5. One cell's values scatter about the glass's.", "atoms_in_the_cell": {"Sb": 12, "Te": 88}, "structure": {"method": "A learned potential's quench, last relaxed in r²SCAN+rVV10 by our DFT code.", "cubic_cell_side_angstrom": 15.292, "positions_angstrom": {"Sb": [[10.82, 10.0, 14.59], [6.87, 13.64, 9.88], [10.05, 0.67, 10.88], [13.33, 7.0, 10.52], [14.19, 2.66, 5.62], [13.1, 8.15, 2.01], [3.07, 13.24, 8.24], [1.74, 9.79, 10.92], [10.29, 4.58, 12.59], [13.84, 2.33, 10.93], [10.05, 12.66, 11.91], [5.69, 7.05, 7.77]], "Te": [[0.91, 7.22, 9.69], [10.34, 1.77, 13.95], [12.5, 9.32, 8.53], [12.17, 10.7, 12.15], [12.84, 15.15, 8.06], [0.07, 8.67, 12.93], [3.61, 1.44, 9.25], [11.8, 15.23, 1.53], [9.63, 3.35, 10.04], [9.68, 7.36, 2.56], [7.27, 2.33, 14.75], [13.12, 1.34, 13.55], [1.77, 4.29, 13.04], [2.07, 12.5, 4.69], [8.07, 9.02, 0.99], [12.53, 2.59, 1.9], [4.85, 6.0, 0.73], [14.15, 7.18, 5.32], [13.57, 4.67, 12.48], [6.81, 15.28, 1.06], [1.16, 1.77, 11.91], [15.14, 9.58, 7.42], [6.61, 1.65, 4.95], [4.75, 11.06, 5.13], [3.06, 1.11, 15.19], [15.23, 11.78, 9.68], [3.04, 8.19, 4.43], [0.6, 8.59, 1.67], [6.69, 4.58, 10.65], [5.58, 13.55, 6.77], [7.69, 10.96, 11.86], [9.47, 9.86, 9.07], [4.36, 0.24, 4.18], [8.01, 4.1, 6.83], [4.01, 13.66, 10.83], [2.85, 7.15, 14.42], [1.03, 6.4, 3.47], [4.86, 14.37, 14.55], [7.79, 3.94, 1.73], [11.49, 2.13, 6.54], [6.18, 0.72, 8.33], [4.33, 10.38, 14.36], [9.33, 14.15, 4.61], [11.35, 7.29, 6.71], [3.25, 10.42, 7.92], [6.83, 11.73, 14.42], [2.84, 12.0, 2.07], [3.5, 3.72, 7.62], [11.96, 12.58, 7.14], [4.36, 7.96, 12.17], [9.36, 14.68, 8.38], [8.74, 11.91, 3.07], [0.14, 10.94, 14.65], [7.5, 5.28, 13.21], [2.9, 7.13, 6.96], [0.09, 14.56, 3.76], [2.08, 3.37, 5.24], [9.88, 12.91, 14.69], [13.13, 5.0, 3.88], [12.34, 7.26, 14.69], [5.57, 9.47, 9.23], [10.4, 7.38, 11.5], [4.0, 5.61, 10.62], [14.11, 11.6, 5.73], [15.26, 13.95, 11.54], [10.5, 9.5, 4.92], [12.48, 10.85, 1.38], [7.63, 15.23, 12.12], [12.18, 14.12, 4.02], [15.05, 4.23, 7.89], [7.09, 7.81, 5.48], [8.59, 10.68, 6.56], [0.05, 0.08, 6.93], [5.56, 8.31, 2.06], [12.5, 5.0, 8.65], [0.97, 13.86, 1.12], [10.37, 4.63, 5.29], [0.04, 2.27, 1.97], [10.2, 5.41, 0.52], [3.29, 2.39, 2.79], [12.94, 13.68, 13.14], [2.27, 12.06, 13.18], [8.77, 1.42, 3.14], [8.22, 7.29, 9.58], [4.39, 3.17, 13.78], [0.78, 4.51, 0.52], [5.92, 12.25, 2.71], [6.35, 5.17, 4.87]]}}, "density": {"method": "The volume that VASP's r²SCAN+rVV10 gave after the learned potential's quench.", "known_error": "It was about 4% under the measured density in 32 chalcogenide glasses and films.", "g_per_cm3": 5.89}, "thermal_conductivity": {"method": "Calculated by the harmonic theory of Allen and Feldman, in r²SCAN+rVV10 without spin, by our plane-wave PAW DFT code. That relaxed the cell's atoms again at its volume, to 0.003 eV/Å, and found its force constants by perturbation theory, at 300 eV and Γ. They were interpolated to 4×4×4 wavevectors. The long-ranged forces of the Born charges are left out in this cell, and the levels there are smeared by 0.05 eV. A mode's diffusivity sums its couplings to the others by the heat flux, and we gave that sum's delta function a Gaussian's standard deviation of 0.26 meV, which is four spacings of the lower half of the modes. The modes have Bose–Einstein statistics, and the structure is frozen at every temperature. Anharmonicity, the long free paths of sound waves, any electrons' heat and a film's interfaces are left out.", "known_error": "It usually reads low, and it failed its check on changes. For about 35 chalcogenide glasses and films at room temperature, it gave a median of about 0.75 of the measured value, and 0.6 to 1.15 for eight in ten. Most bulk selenides read about 0.7, as did Ge₂Sb₂Te₅, the best-measured film, while one laboratory's films and two Te-rich glasses mostly read high. It followed the changes among bulk Ge–Ga–Se glasses, but among like tellurides it did worse than assuming none. Other temperatures are unchecked, and many such glasses soften or crystallise below 600 K.", "at_300_k_w_per_m_k": 0.146, "along_x_y_and_z_at_300_k_w_per_m_k": [0.157, 0.147, 0.133], "by_temperature_w_per_m_k": {"100 K": 0.138, "150 K": 0.142, "200 K": 0.144, "250 K": 0.145, "300 K": 0.146, "400 K": 0.146, "500 K": 0.146, "600 K": 0.147}, "notes_on_the_results": {"cautions": ["Its response to a field was very uneven, or off by over 10% by the program's estimate, so it was run again without the field."]}}, "notes_on_the_results": {"remarks": ["4 of the 6 melts showed Bragg peaks at first, and ended amorphous only when cooled again, faster.", "1 of the 6 melts ended with crystallites or stacked layers, and is left out."]}, "run_times": ["r²SCAN+rVV10 relaxation, perturbation theory with a field and Allen–Feldman sums in our DFT code (100 atoms): 4,157 s on 16 vCPUs (AMD EPYC).", "r²SCAN+rVV10 relaxation, perturbation theory and Allen–Feldman sums in our DFT code (100 atoms): 3,725 s on 16 vCPUs (AMD EPYC)."]}